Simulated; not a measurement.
{"formula": "C20H39N5O7", "space_group": "P1", "property": "Bader charges", "method": {"name": "r²SCAN+rVV10, with Bader's analysis of the density", "program": "our DFT code", "known_error": "In our tests on over 100 crystals, our DFT code's and VASP's mean charges of an element differed by 0.01 e in the median, and by about 0.3 e at most, in perchlorates, where our DFT code's match a calculation with all the electrons."}, "notes": ["Sites are numbered by element in the order of the structure's list, and are given only where an element's atoms differ by 0.05 e or more.", "A Bader charge is not an oxidation state: in a salt it's usually smaller, and in an alloy it also counts how the atoms share the space.", "Our own script averages the atoms' charges, and gives any maximum of the density on a bond between two like atoms of a non-metal or metalloid to those atoms.", "The remaining notes are on the crystal's structure and ground state.", "In a crystal of molecules, the gap in r²SCAN+rVV10 was typically 35 to 45% narrower than by G₀W₀ in our tests."], "structure": {"cell": {"a": 5.729, "b": 6.677, "c": 15.087, "alpha": 98.5, "beta": 93.67, "gamma": 95.67}, "sites": [["C", "1a", 0, 0, 0], ["C", "1a", 0.0175, 0.0143, 0.6445], ["C", "1a", 0.0768, 0.6648, 0.8071], ["C", "1a", 0.0438, 0.2592, 0.1321], ["C", "1a", 0.1726, 0.042, 0.8285], ["C", "1a", 0.2037, 0.6947, 0.5272], ["C", "1a", 0.1341, 0.4695, 0.1138], ["C", "1a", 0.2952, 0.5132, 0.3789], ["C", "1a", 0.3292, 0.7824, 0.6191], ["C", "1a", 0.3525, 0.0191, 0.7577], ["C", "1a", 0.4614, 0.9605, 0.2845], ["C", "1a", 0.4938, 0.2216, 0.7527], ["C", "1a", 0.7017, 0.7241, 0.9184], ["C", "1a", 0.6953, 0.0831, 0.3189], ["C", "1a", 0.6859, 0.2258, 0.0257], ["C", "1a", 0.8181, 0.0116, 0.4006], ["C", "1a", 0.8662, 0.9118, 0.9092], ["C", "1a", 0.8981, 0.8923, 0.2013], ["C", "1a", 0.8991, 0.2673, 0.2145], ["C", "1a", 0.9938, 0.5415, 0.5352], ["H", "1a", 0.0499, 0.4152, 0.5667], ["H", "1a", -0.021, -0.0085, 0.5721], ["H", "1a", -0.0682, 0.5933, 0.7584], ["H", "1a", 0.0508, 0.9042, 0.1628], ["H", "1a", -0.0097, 0.5595, 0.1018], ["H", "1a", 0.1482, 0.8152, 0.4915], ["H", "1a", 0.1921, 0.3666, 0.3773], ["H", "1a", 0.1928, 0.1733, 0.1423], ["H", "1a", 0.2391, 0.6638, 0.7738], ["H", "1a", 0.1875, 0.619, 0.3521], ["H", "1a", 0.2335, 0.454, 0.0542], ["H", "1a", 0.2479, 0.5527, 0.1708], ["H", "1a", 0.271, 0.1595, 0.4896], ["H", "1a", 0.3301, -0.018, 0.333], ["H", "1a", 0.3806, 0.335, 0.7363], ["H", "1a", 0.447, 0.4942, 0.3395], ["H", "1a", 0.4401, 0.4784, 0.5038], ["H", "1a", 0.3979, 0.01, 0.2224], ["H", "1a", 0.4729, 0.9109, 0.7746], ["H", "1a", 0.4814, 0.7986, 0.2693], ["H", "1a", 0.5226, 0.7083, 0.4715], ["H", "1a", 0.5921, 0.281, 0.817], ["H", "1a", 0.5286, 0.1246, 0.5057], ["H", "1a", 0.6159, 0.2002, 0.7005], ["H", "1a", 0.5405, 0.1058, 0.007], ["H", "1a", 0.5621, 0.7686, 0.9609], ["H", "1a", 0.6191, 0.6493, 0.8532], ["H", "1a", 0.6367, 0.3289, 0.0828], ["H", "1a", 0.6668, 0.2413, 0.342], ["H", "1a", 0.7109, 0.3118, 0.9701], ["H", "1a", 0.7646, 0.0273, 0.8867], ["H", "1a", 0.7968, 0.615, 0.9492], ["H", "1a", 0.7476, 0.8186, 0.1555], ["H", "1a", 0.9298, 0.794, 0.2513], ["H", "1a", 0.8662, 0.6151, 0.5758], ["H", "1a", 0.867, 0.9442, 0.6742], ["H", "1a", 0.9063, 0.4805, 0.4689], ["H", "1a", 1.0927, 0.5733, 0.8609], ["H", "1a", 1.0402, 0.1778, 0.6689], ["O", "1a", 0.0367, 0.0493, 0.4128], ["O", "1a", 0.146, 0.2113, 0.8693], ["O", "1a", 0.1847, 0.9344, 0.0226], ["O", "1a", 0.4173, 0.2216, 0.5243], ["O", "1a", 0.5096, 0.713, 0.6445], ["O", "1a", 0.6882, 0.9285, 0.4527], ["O", "1a", 0.8318, 0.4292, 0.249], ["N", "1a", 0.0399, 0.8727, 0.8433], ["N", "1a", 0.2319, 0.93, 0.6701], ["N", "1a", 0.3836, 0.5972, 0.4731], ["N", "1a", 0.8499, 0.09, 0.2461], ["N", "1a", 0.9017, 0.1446, 0.0533]], "relaxed_in": "r²SCAN+rVV10", "starting_structure": "a measured one from the Crystallography Open Database"}, "values": {"mean_charges_e": {"C": 0.54, "H": 0.1, "O": -1.26, "N": -1.23}, "charges_of_unlike_sites_e": {"C1": 1.52, "C2": 0.31, "C3": 0.33, "C4": 0.36, "C5": 1.49, "C6": 0.28, "C7": 0.0, "C8": 0.24, "C9": 1.51, "C10": 0.35, "C11": -0.03, "C12": 0.0, "C13": -0.03, "C14": 0.35, "C15": 0.31, "C16": 1.74, "C17": 0.37, "C18": 0.33, "C19": 1.49, "C20": -0.03, "H1": 0.04, "H2": 0.1, "H3": 0.03, "H4": 0.07, "H5": 0.03, "H6": 0.12, "H7": 0.1, "H8": 0.07, "H9": 0.05, "H10": 0.08, "H11": 0.03, "H12": 0.02, "H13": 0.62, "H14": 0.08, "H15": 0.03, "H16": 0.07, "H17": 0.52, "H18": 0.0, "H19": 0.07, "H20": 0.01, "H21": 0.52, "H22": 0.02, "H23": 0.62, "H24": 0.03, "H25": 0.09, "H26": 0.06, "H27": 0.03, "H28": 0.05, "H29": 0.07, "H30": 0.03, "H31": 0.05, "H32": 0.02, "H33": 0.02, "H34": 0.07, "H35": 0.08, "H36": 0.06, "H37": 0.03, "H38": 0.08, "H39": 0.03, "O1": -1.29, "O2": -1.23, "O3": -1.25, "O4": -1.25, "O5": -1.24, "O6": -1.3, "O7": -1.25, "N1": -1.25, "N2": -1.27, "N3": -1.13, "N4": -1.27, "N5": -1.25}, "mean_basin_volumes_Å3": {"C": 7.6, "H": 5.8, "O": 17.8, "N": 10.5}}, "ground_state": {"method": "r²SCAN+rVV10", "program": "our DFT code", "energy_above_hull_meV_per_atom": 129, "magnetic_order": "none"}, "notes_on_the_results": {"notes": ["The basins leave out 2% of the cell, where the density is under 0.001 electrons per bohr³.", "The remaining notes are on the crystal's structure and ground state.", "Its volume ends 7% smaller than in the measured structure from which it began. The calculation leaves out thermal and zero-point expansion."]}, "run_times": {"this_property": ["Our DFT code, r²SCAN+rVV10 single point with Bader charges (71 atoms, 72 k-points): 39 s on 16 vCPUs (AMD EPYC)."]}}